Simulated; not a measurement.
{"formula": "Rb3K2UO6", "space_group": "C2/m", "property": "relaxed structure and formation energy", "method": {"name": "r²SCAN", "program": "dft", "known_error": "On compounds of Pa to Cm in our tests, with or without rVV10, it missed over 50 measured formation enthalpies by 0.07 to 0.08 eV per atom and 147 volumes by 2.2% on average. Its competing phases and elements may have used any of our builds. Put on one zero, their energies agreed within 0.13 meV per atom in nine of ten, but about one magnetic run in fifty ended in another state."}, "notes": ["A learned potential took the relaxation's first steps, and DFT finished it. No distortion of lower symmetry was looked for, except any that an order of spins or orbitals brings, so the crystal may be unstable against one.", "In our tests the cohesive energies of Th to Cm missed by up to 1 eV per atom.", "A label such as Rb1 counts that element's sites, in the structure's order.", "The formation energy is relative to bcc Rb, bcc K, α-U and O₂ molecules.", "Our list of phases has no other structure of this formula, so none was compared.", "Uranium has no stable isotope, so this crystal is radioactive.", "By the formula's charges, its anions' p bands have holes, which r²SCAN tends to spread too far. A real crystal would probably trap those, on single anions or between two, and so have a wider gap.", "r²SCAN can choose the wrong magnetic order, or give one to a crystal that really has none."], "structure": {"cell": {"a": 6.547, "b": 11.222, "c": 6.717, "beta": 108.83}, "sites": [["Rb", "2a", 0, 0, 0], ["Rb", "4g", 0, 0.3251, 0], ["K", "4h", 0, 0.1657, 0.5], ["U", "2d", 0, 0.5, 0.5], ["O", "4i", 0.3141, 0, 0.6972], ["O", "8j", 0.1922, 0.3718, 0.6939]], "relaxed_in": "r²SCAN", "before_relaxation": {"source": "a calculated one from the Alexandria database", "space_group": "C2/m", "cell": {"a": 6.68, "b": 11.469, "c": 6.731, "beta": 109.46}, "sites": [["Rb", "2a", 0, 0, 0], ["Rb", "4g", 0, 0.3289, 0], ["K", "4h", 0, 0.1661, 0.5], ["U", "2d", 0, 0.5, 0.5], ["O", "4i", 0.3114, 0, 0.6914], ["O", "8j", 0.192, 0.3717, 0.692]]}}, "values": {"formation_energy_eV_per_atom": -2.182, "energy_above_hull_meV_per_atom": 39, "cohesive_energy_eV_per_atom": 4.39, "band_gap_eV": 0.22, "gap_is_direct": false, "least_direct_gap_eV": 0.26, "density_g_per_cm3": 4.75, "volume_Å3_per_atom": 19.46, "magnetic_order": "antiferromagnetic", "kind_of_order_is_decided_in_this_method": false, "net_moment_μB_per_formula_unit": 0.0, "dimensions_of_bonding": 3, "is_polar": false, "nearest_neighbours_Å": {"U–O": 2.07, "K–O": 2.75, "Rb–O": 2.77}, "neighbours": {"Rb1": "6 O (4 at 2.77 and 2 at 3.33 Å)", "Rb2": "6 O (2 at 2.79, 2 at 2.81 and 2 at 3.24 Å)", "K": "6 O (2 at 2.75, 2 at 2.76 and 2 at 2.77 Å)", "U": "6 O at 2.07 Å [UO₆ octahedron]", "O1": "1 U at 2.07 Å, 2 K at 2.77 Å and 3 Rb (2 at 2.81 and 1 at 3.33 Å)", "O2": "1 U at 2.07 Å, 2 K at 2.75 and 2.76 Å and 3 Rb (1 at 2.77, 1 at 2.79 and 1 at 3.24 Å)"}, "shortest_distances_of_other_pairs_Å": {"Rb–Rb": 3.65, "K–K": 3.72, "K–U": 3.75, "Rb–K": 3.8, "Rb–U": 3.86}, "lowest_mixture_of_other_formulas": [{"formula": "K4UO5", "space_group": "P-1", "share_of_atoms": 0.417, "formation_energy_eV_per_atom": -2.471, "structure_is_from": "the Materials Project"}, {"formula": "Rb4UO5", "space_group": "P-1", "share_of_atoms": 0.417, "formation_energy_eV_per_atom": -2.408, "structure_is_by_analogy": true}, {"formula": "Rb2O2", "space_group": "Immm", "share_of_atoms": 0.167, "formation_energy_eV_per_atom": -1.125, "structure_is_from": "the Materials Project"}], "energy_above_that_mixture_meV_per_atom": 39}, "notes_on_the_results": {"notes": ["The hull is built from a list of measured and predicted phases of these elements, in the same method. Most of those were relaxed by a learned potential and then loosely by DFT, which in a few left the potential's cell as it was. Unlike the crystal, the competing phases and elements weren't searched for opposed orders of spins that no one atom holds, which could lower some of them.", "The magnetic order is undecided, since the lowest states are too close to rank with confidence. Each spin is spread over several atoms or lies between them. The spin density's absolute value adds up to 1.22 μB per formula unit, and the moments within atomic spheres, without their signs, to 0.88. The state that counts as parallel spins has a net moment of 1.00 μB per formula unit.", "Its gap is called direct or indirect in the zone of the magnetic cell, which is twice as large as the crystal's primitive cell and folds its bands. The calculation leaves out spin–orbit coupling, which may narrow its gap, as it does those of UO₃'s forms by 0.4 to 1.0 eV (Wei et al., 2025), and KPaO₃'s by 0.7 eV in our test.", "Its bands and formation energy have no values with spin–orbit coupling, since the run with it ended with other moments than the run without, which may or may not be the coupling's doing. In r²SCAN their gaps are 0.12 eV with it and 0.22 eV without it, on their own k-mesh."]}, "run_times": {"relaxation_and_ground_state": ["The learned potential PET-OMat, first guess at the structure, which DFT may not use (12 atoms): 7 s on 4 vCPUs (AMD EPYC).", "r²SCAN single point, 5 runs (12 atoms): from 11 s (60 k-points, light settings) to 25 s (4×4×4 k-mesh, spin-polarised, light settings) on 4 vCPUs (Intel Xeon), summing to 1.7 min.", "r²SCAN single point, 8 runs: from 8 s (24 atoms, 30 k-points, spin-polarised, light settings) to 23 s (12 atoms, 180 k-points, spin-polarised) on 16 vCPUs (Intel Xeon), summing to 2.1 min.", "r²SCAN relaxation, 3 runs (12 atoms): from 14 s (192 k-points, 2 steps) to 1.7 min (180 k-points, spin-polarised, 6 steps) on 16 vCPUs (Intel Xeon), summing to 3.0 min.", "r²SCAN single point, 21 runs (spin-polarised): from 9 s (12 atoms, 24 k-points, light settings) to 10 min (24 atoms, 256 k-points) on 4 vCPUs, summing to 53 min.", "r²SCAN single point with band energies (24 atoms, 96 k-points, bands at 78 k-points, spin-polarised): 2.2 min on 16 vCPUs (Intel Xeon).", "r²SCAN single point with band energies, 2 runs (24 atoms, spin-polarised): 87 s (30 k-points, bands at 11 k-points) and 5.6 min (96 k-points, bands at 41 k-points) on 4 vCPUs (Intel Xeon).", "r²SCAN+SOC single point with band energies (24 atoms, 30 k-points, bands at 11 k-points): 44 min on 4 vCPUs (Intel Xeon).", "r²SCAN+SOC single point with band energies (24 atoms, 30 k-points, with a search for the band edges over many further k-points): 19 min on 16 vCPUs (Intel Xeon).", "Together these used 14 vCPU-hours."]}}